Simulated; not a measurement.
{"formula": "TmYb2(BO3)2", "space_group": "C2/m", "property": "band gap", "method": {"name": "HSE06, without phonons or spin–orbit coupling", "program": "our DFT code", "known_error": "We have no test on such magnets, and in our tests on 44 magnetic insulators of 3d metals HSE06 missed the measured gap by 0.7 eV on average."}, "notes": ["Whether the gap is direct is judged in the zone of the magnetic cell, which is twice as large as the crystal's primitive cell and folds its bands.", "Real 4f levels can lie within the gap, and absorb light below it.", "HSE06 with spin–orbit coupling isn't set up here for magnets.", "Spin–orbit coupling, which is left out, may change this gap.", "The remaining notes are on the crystal's structure and ground state.", "Tm is calculated as trivalent, with its 4f electrons held in the core, so their moment and levels are left out. Its PAW file is pslibrary's, regenerated with an added f projector that was set by agreement with VASP.", "r²SCAN binds trivalent Yb too weakly, by about 0.6 eV for each Yb atom beyond its usual error, and divalent YbCl₂ by 0.4, in our tests against measurement.", "The ground state's values with spin–orbit coupling are our DFT code's without it, plus the changes that VASP finds in r²SCAN, since our DFT code can't add it with our PAW files that hold 4f electrons in the core.", "r²SCAN can give a metal moments that are too large, or that the real one lacks, and can choose the wrong order."], "caution": "Some of these results are doubtful; see the notes after them.", "structure": {"cell": {"a": 8.938, "b": 4.985, "c": 6.457, "beta": 121.04}, "sites": [["Tm", "2a", 0, 0, 0], ["Yb", "4i", 0.2072, 0, 0.6876], ["B", "4i", 0.4585, 0, 0.2316], ["O", "4i", 0.2772, 0, 0.1332], ["O", "8j", 0.0501, 0.258, 0.3228]], "relaxed_in": "r²SCAN", "starting_structure": "a calculated one from the Open Quantum Materials Database"}, "values": {"band_gap_eV": 0.75, "gap_type": "indirect", "least_direct_gap_eV": 1.2, "band_gap_with_spin_orbit_eV": null}, "ground_state": {"method": "r²SCAN", "program": "our DFT code", "energy_above_hull_meV_per_atom": 198, "band_gap_eV": 0.0, "band_gap_with_spin_orbit_eV": 0.0, "magnetic_order_without_the_4f_moments_of_Tm": "antiferromagnetic"}, "notes_on_the_results": {"notes": ["The moments change markedly in HSE06: one on Yb is 0.04 μB, against 0.16 μB in r²SCAN.", "The structure was relaxed as a metal's, since r²SCAN leaves it no gap.", "The remaining notes are on the crystal's structure and ground state.", "The crystal's relaxation began in space group P-1 with 11 atoms in the primitive cell, and ended within 0.03 Å of the higher symmetry of space group C2/m.", "r²SCAN puts ytterbium's filled 4f states too high, which often closes a gap. In that functional the crystal's electrons nearly fill whole bands, so the real one may well be a semiconductor.", "Spin–orbit coupling takes the ground state's density of states at the Fermi level from 0.17 to 0.56 per eV per atom. So large a change may come from a sharp peak, and is then unreliable.", "Its moment on Yb probably comes from its 4f states lying too high, since divalent Yb has none."]}, "run_times": {"this_property": ["Our DFT code, HSE06 single point with band energies, 2 runs (22 atoms, 72 k-points, spin-polarised): 15 min (bands at 7 k-points) and 15 min (bands at 6 k-points) on 16 vCPUs (AMD EPYC)."]}}